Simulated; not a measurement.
{"formula": "Cs2AgBiBr6", "space_group": "Fm-3m", "property": "the electronic and static permittivities, Born charges and optical vibrations at Γ", "method": {"name": "the dielectric response, starting from the crystal as relaxed in HSEsol", "program": "our DFT code", "run_in": "HSEsol", "as_run": ["Our DFT code calculated the response to a field and the vibrations at Γ by perturbation theory in HSEsol, for the relaxed crystal. The force constants come from a coarser k-mesh than usual, and are corrected by the change that r²SCAN shows between the two."], "by_quantity": ["birefringence: HSEsol, of the electrons alone, at long wavelengths; in size", "refractive index: HSEsol, of the electrons alone, at long wavelengths"], "in_general": "Perturbation theory gives the electronic permittivity and, except in most magnets, the Born charges. Where it can't take the ground state's functional, another stands in. Harmonic vibrations give the ions' part. Against measurements, r²SCAN's electronic permittivity was typically 5% off (HSE06's 2%), at worst 31% high or 66% low, and the top frequency 3%. Across 120 crystals, r²SCAN's static permittivity was typically 4% off below 20, and 21% above. Our DFT code gives the electrons' response and force constants. A repeat uses VASP. Our own scripts take slopes where runs give only forces or Berry phases, impose symmetry and sum rules, find the modes, and apply Gonze and Lee's formulas."}, "notes": ["Our DFT code calculated the response to a field and the vibrations at Γ by perturbation theory in HSEsol, for the relaxed crystal. The force constants come from a coarser k-mesh than usual, and are corrected by the change that r²SCAN shows between the two."], "caution": "Some of these results are doubtful; see the notes after them.", "structure": {"cell": {"a": 11.203}, "sites": [["Cs", "8c", 0.25, 0.25, 0.25], ["Ag", "4a", 0, 0, 0], ["Bi", "4b", 0.5, 0.5, 0.5], ["Br", "24e", 0.248, 0, 0]], "relaxed_in": "HSEsol", "starting_structure": "a calculated one from the Materials Project"}, "values": {"electronic_permittivity": 4.45, "static_permittivity": 14.7, "refractive_index": 2.11, "birefringence": 0, "lowest_optical_vibration_at_Γ_in_cm⁻¹": -18, "highest_vibration_at_Γ_without_the_longitudinal_shift_in_cm⁻¹": 181, "highest_vibration_at_Γ_with_the_longitudinal_shift_in_cm⁻¹": 181}, "notes_on_the_results": {"notes": ["Electronic permittivity ε∞, with the ions held: 4.45. Well below the gap and above the vibrations, the mean gives a refractive index of 2.110.", "Born charges in e, as means over directions: Cs +1.35, Ag +1.86, Bi +4.80, Br −1.56 (principal values −3.17, −0.75 and −0.75).", "Static permittivity, with the ions free and the cell held: 14.7. Of the 10.2 that the ions add to the mean, 4.66 comes from the vibration at 31 cm⁻¹ (kinetic energy 75% Cs and 14% Br), 3.03 from that at 51 cm⁻¹ (60% Br, 28% Ag and 11% Bi) and 2.47 from that at 142 cm⁻¹ (67% Br and 32% Bi). No mean frequency of the polar vibrations is given, since the lowest vibration came out imaginary.", "Optical vibrations at Γ, without the longitudinal shift, in cm⁻¹: 18i (×3), 31 (×3), 31* (×3), 40 (×3), 51* (×3), 66 (×3), 98* (×3), 139 (×2), 142* (×3), 181. Those marked * are infrared-active. The lowest one's kinetic energy is 100% Br, and the highest one's 100% Br. With the field that a long polar wave brings, the highest frequency in any direction is 181 cm⁻¹.", "The lowest frequency is too near zero to tell whether the crystal would distort, since for such a vibration a real one under 20 cm⁻¹ can't be told from an imaginary one."], "on_the_method": {"caveats": ["No mean frequency of the polar vibrations is given, since the lowest vibration came out imaginary.", "The lowest frequency is too near zero to tell whether the crystal would distort, since for such a vibration a real one under 20 cm⁻¹ can't be told from an imaginary one."]}}, "run_times": {"this_calculation": ["Our DFT code, HSEsol DFPT Γ-point phonons with their ground state (10 atoms, 3×3×3 k-mesh): 3.5 min on 32 vCPUs (AMD EPYC).", "Our DFT code, r²SCAN DFPT Γ-point phonons with their ground state (10 atoms, 3×3×3 k-mesh): 3.6 min on 4 vCPUs (Intel Xeon).", "Our DFT code, r²SCAN DFPT Γ-point phonons with their ground state (10 atoms, 4×4×4 k-mesh): 3.7 min on 16 vCPUs (Intel Xeon).", "Our DFT code, HSEsol single point (10 atoms, 16 k-points): 13 s on 16 vCPUs (AMD EPYC).", "Our DFT code, HSEsol DFPT permittivity and Born charges with their ground state (10 atoms, 16 k-points, 16-point k-mesh for the field's response in a reduced basis, 2×2×2 k-mesh for the exact exchange in that response): 15 min on 16 vCPUs (Intel Xeon).", "Together these used 7.0 vCPU-hours."]}}